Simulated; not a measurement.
{"formula": "B2O3", "space_group": "Cmc2_1", "property": "point defect", "of": {"defect": "interstitial Li"}, "method": {"name": "HSE06 supercell at one k-point, with the atoms held where r²SCAN left them after a search in PBEsol, and corrected for its size", "program": "VASP 6.6.1, with our DFT code for the band gap and the permittivities, and pydefect 0.10.1 for the correction"}, "notes": ["Charges from +1 to −3 were calculated, in a supercell of 120 atoms whose images lie 10.0 Å apart. There, at one mean-value k-point, away from Γ, VASP relaxed 14 defect structures with PBEsol, and then, with r²SCAN, the best at each charge that the defect held. A relaxation stops, often at its first step in the second functional, once it is predicted to gain under 4 meV more in the first or 8 meV in the second, and that gain is counted. One that runs out of steps may have up to 50 meV left. The size correction (after Kumagai and Oba) uses a static permittivity of 6.1 to 6.3 by axis.", "Only its likeliest places were calculated, so a lower one may have been missed. Only the nearest neighbours are listed, so longer bonds may be left out.", "The remaining notes are on the crystal's structure and ground state.", "The measured crystal that matches it was made under high pressure, and may be only metastable at normal pressure.", "A real form can lie above another if it is made at high pressure or temperature. DFT can also misrank two forms, as r²SCAN puts rutile above anatase, and hcp Co above bcc.", "The gap in r²SCAN is typically 20 to 30% too narrow, by our tests."], "caution": "Some of these results are doubtful; see the notes after them.", "structure": {"cell": {"a": 7.809, "b": 4.617, "c": 4.132}, "sites": [["B", "8b", 0.1651, 0.1591, 0], ["O", "4a", 0, 0.2453, 0.9325], ["O", "8b", 0.2091, 0.1304, 0.3505]], "relaxed_in": "r²SCAN", "starting_structure": "a measured one from the Crystallography Open Database"}, "values": {"host_band_gap_eV": 10.64, "stable_charges": [1], "further_charges_may_be_stable": true, "transition_levels": []}, "ground_state": {"method": "r²SCAN", "program": "our DFT code", "energy_above_hull_meV_per_atom": 11, "magnetic_order": "none"}, "notes_on_the_results": {"notes": ["VASP then ran HSE06 on five of the defect's structures and on the perfect cell, with the atoms held. Those are the states that were stable in r²SCAN or might become so, and the hybrid hasn't tested any other charge. The valence-band top is the perfect cell's highest level, moved by r²SCAN's step from its k-point to the true top, and the gap of 10.6 eV is HSE06's by our DFT code.", "The study in r²SCAN has these doubts. A charge more negative than 0 would be unusual for this defect, and isn't counted. Whether a charge more negative than +1 is stable isn't known, since that turns on an energy that this method can't give. The hybrid ran only on its structures, so a level beside a charge of −1 isn't settled here either.", "As the Fermi level rises through the gap, the defect's charge seems to go from +1 to −1, then −2, then −3. (+1/−1) isn't settled, and came out 7.15 eV above the valence-band top and 3.48 eV below the conduction-band bottom. It takes more than one electron at once (negative U), and there the charge 0 lies 0.71 eV higher. (−1/−2) isn't settled, and came out 7.64 eV above the valence-band top and 3.00 eV below the conduction-band bottom. (−2/−3) isn't settled, and came out 7.66 eV above the valence-band top and 2.98 eV below the conduction-band bottom.", "Counting from the valence-band top, the study from r²SCAN's energies, in the same gap, has (+1/−1) at 7.10 eV; (−1/−2) at 7.57 eV; (−2/−3) at 7.82 eV. Not all of that study's levels are settled.", "At a charge of +1, it has 5 O at 1.85 to 2.15 Å. At a charge of −1, it has 4 O at 1.77 to 1.96 Å, and one O atom has moved 0.8 Å off its site. At a charge of −2, with one unpaired electron and 76% of the atoms' spin on two B and one O, it has 4 O at 1.79 to 2.00 Å, and one B atom has moved 1.2 Å away from it. At a charge of −3, it has 4 O at 1.76 to 1.94 Å, and one O atom has moved 0.8 Å off its site.", "At a charge of −1 or −2 or −3 the defect has more electrons than its kind usually holds. The extra electrons may be trapped on the host's atoms beside it, and no run shows whether they would be lower if trapped far away.", "HSE06 often makes so wide a gap too narrow, by a few tenths of an eV or, in the widest, by over 2 eV, so levels may lie further from one edge or both than is given, and one just inside the true gap may be missed.", "The remaining notes are on the crystal's structure and ground state.", "The crystal lies 11 meV per atom above another structure of this formula, a measured one (COD 1510796) in space group P3_121."], "on_the_method": {"known_error": "This sort of defect wasn't checked systematically, but donors' levels deeper than 0.1 eV were 0.3 eV from measured ones on average, and anion vacancies' 0.5 eV."}}, "run_times": {"this_property": ["Our DFT code, r²SCAN single point (10 atoms, 120 k-points): 6 s on 4 vCPUs (AMD EPYC).", "Our DFT code, HSE06 single point with band energies (10 atoms, 64 k-points, bands at 4 k-points): 16 s on 16 vCPUs (AMD EPYC).", "Our DFT code, r²SCAN single point with band energies (10 atoms, 7×7×7 k-mesh, bands at 4 k-points): 8 s on 4 vCPUs (AMD EPYC).", "Our DFT code, r²SCAN DFPT Γ-point phonons, permittivity and Born charges with their ground state (10 atoms, 120 k-points, further k-points of its own for the field's response): 11 s on 16 vCPUs (AMD EPYC).", "pydefect, finite-size charge corrections, 21 runs: 2 to 4 s each on 4 vCPUs, summing to 55 s.", "Its runs, timed or not, include those on the perfect crystal, and the semilocal search for the defect's structures."]}}